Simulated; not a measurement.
{"formula": "CuInTe2", "space_group": "P-4m2", "property": "lattice thermal conductivity", "of": {"temperature_K": 600}, "method": {"name": "the phonons' Boltzmann equation with three-phonon, four-phonon and isotope scattering, and wave-like tunnelling between branches, on forces from r²SCAN+rVV10", "program": "The DFT code, phono3py 4.13 and FourPhonon 1.3, with our own scripts for the force constants", "known_error": "In our tests near 300 K, some in PBEsol, crystals that were too anharmonic for this method or had imaginary modes came out at 0.3 to 4 times the measured value."}, "notes": ["The crystal is taken as perfectly ordered, and any mixing of its elements on one kind of site, as in a solid solution, would usually lower the conductivity, and greatly if their masses differ widely.", "Wavevectors q are in the reciprocal axes of the conventional cell.", "The values leave out spin–orbit coupling.", "The remaining notes are on the crystal's structure and ground state.", "The ground state's two gaps alone don't show whether spin–orbit coupling has inverted the bands.", "r²SCAN+rVV10 puts Cu's and Ag's filled d levels too high, so such a compound's gap is typically 0.6 to 1.1 eV too narrow, and can close.", "With spin–orbit coupling a gap in r²SCAN+rVV10 is usually too narrow, unless the bands are inverted, so it needn't be nearer the real one than the gap without."], "caution": "Some of these results are doubtful; see the notes after them.", "values": {"conductivity_W_per_m_K": null}, "structure": {"cell": {"a": 4.39, "c": 6.194}, "sites": [["Cu", "1a", 0, 0, 0], ["In", "1c", 0.5, 0.5, 0.5], ["Te", "2g", 0, 0.5, 0.217]], "relaxed_in": "r²SCAN+rVV10", "starting_structure": "a calculated one from the Materials Project"}, "ground_state": {"method": "r²SCAN+rVV10", "program": "dft", "energy_above_hull_meV_per_atom": 0, "magnetic_order": "none"}, "notes_on_the_results": {"notes": ["The conductivity isn't settled, since in displacements as large as thermal motion's at 600 K the cubic forces are 30.2% of the harmonic ones, and we trust force constants of the lattice at rest only up to 30%. Its phonons' widths are on average 4.2% of their frequencies. The fitted force constants give no imaginary phonon.", "The solution itself came to 3.46 W/(m K), as a mean over directions. That and the figures below may be far off, and count as no values. In our tests, crystals that were too anharmonic mostly came out at 0.4 to 0.9 times their measured conductivities, but CuI at 4 times. The force constants were fitted to the forces in 128 randomly displaced supercells, with Born charges found by perturbation theory with r²SCAN.", "By direction, the solution came to 3.71 W/(m K) in the plane of a and b, and 2.96 along c.", "The heat capacity is 1.38 MJ/(m³ K). In displacements as large as classical thermal motion's, the cubic forces are 30% of the harmonic ones. The strongest bonds set that figure, which says little of a loosely held atom. Over all the modes, most of which carry little heat, the phonons' widths are on average 4.2% of their frequencies, and would be 2.0% without four-phonon scattering. Four-phonon collisions make 32% of the scattering of those that carry the heat.", "Half of the heat is carried by phonons below 33 cm⁻¹, and nine tenths below 70, in a spectrum that reaches 195. Half is carried by free paths of over 39 nm, in modes that hold 1.5% of the heat capacity. Half is carried by phonons that are faster than 1.8 km/s, and half by those that live longer than 22 ps. These medians follow whichever modes still carry the heat, so more scattering can raise them.", "By frequency, in steps of 10 cm⁻¹ from zero, the shares of the heat are 8, 19, 18, 18, 12, 10, 5, 3, 2 and 2%, with 4% above 100. By branch, counted from the lowest at each wavevector, the first 6 carry 28, 29, 22, 7, 11 and 1%, and the other 6 together 1%.", "These are the 8 modes with the largest shares of the heat on this mesh of 3,757 wavevectors, each with its number of equivalent wavevectors, its frequency, speed and lifetime, and their joint share: branch 3 at q = (1/17, 0, 0), ×4, 17 cm⁻¹, 3.7 km/s, 100 ps, 3.0%; branch 3 at q = (1/17, 0, 1/13), ×8, 24 cm⁻¹, 3.9 km/s, 45 ps, 2.3%; branch 2 at q = (1/17, 0, 0), ×4, 10 cm⁻¹, 2.1 km/s, 230 ps, 2.3%; branch 2 at q = (1/17, 0, 1/13), ×8, 11 cm⁻¹, 1.8 km/s, 200 ps, 2.2%; branch 1 at q = (1/17, 0, 1/13), ×8, 10 cm⁻¹, 1.6 km/s, 200 ps, 1.8%; branch 3 at q = (1/17, 1/17, 1/13), ×8, 28 cm⁻¹, 3.5 km/s, 42 ps, 1.6%; branch 1 at q = (1/17, 0, 0), ×4, 6 cm⁻¹, 1.4 km/s, 380 ps, 1.6%; branch 1 at q = (1/17, 1/17, 1/13), ×8, 11 cm⁻¹, 1.7 km/s, 170 ps, 1.5%. The modes nearest Γ also stand for the longer waves that the mesh misses, so their shares, and those of the lowest frequencies, depend on the mesh. The four-phonon rates are sampled at random, so the lifetime and share of a mode that is scattered mostly that way can be far off.", "It would be 54% higher without four-phonon scattering, the same with one isotope of each element, and 2% lower by relaxation times, which treat every collision as resisting the flow. Tunnelling between modes gives 2% of it, or 0.08 W/(m K), which is left out of the shares of the heat above. Our own correction for the longest sound waves, which phono3py's mesh samples poorly, gives 9% of the conductivity. In grains of 100 nm, whose walls scatter every phonon, it is 2.21 W/(m K), or 64% as much. Of the heat in those grains, tunnelling aside, half is carried below 42 cm⁻¹ and nine tenths below 83, and the lowest three branches carry 69%. With the bulk crystal's tunnelling, the conductivity within such a grain is 2.45 W/(m K) along a, 2.45 along b and 1.75 along c. Tunnelling isn't calculated again for the mean values without four-phonon scattering, with one isotope of each element and in grains, but is held at 0.08 W/(m K).", "By the fitted force constants, the lowest optical mode at Γ is 45 cm⁻¹, moving the atoms mostly perpendicular to c, with 49% of its kinetic energy on Te, 27% on In and 23% on Cu; and the lowest mode of the waves that double the cell, at R, is 34 cm⁻¹, moving the atoms mostly perpendicular to c, with 52% of its kinetic energy on In and 48% on Te. Under 40 cm⁻¹ the fit can be off by tens of cm⁻¹, and can hide a weak instability.", "At 600 K its phonons are strongly damped. Heat then also shifts their frequencies, which is left out, and can change the value by a third or more.", "A separate calculation of its harmonic spectrum, by frozen waves, found no imaginary mode at its own wavevectors."]}, "run_times": {"this_property": ["Drawing of randomly displaced supercells: 1 s on 4 vCPUs (AMD EPYC).", "r²SCAN+rVV10 single point, 132 runs: from 9 s (16 atoms, 3×3×3 k-mesh) to 69 s (32 atoms, 4×4×4 k-mesh) on 16 vCPUs (AMD EPYC), summing to 50 min.", "r²SCAN DFPT permittivity and Born charges with their ground state (4 atoms, 288 k-points, 3,072-point k-mesh for the density and further k-points of its own for the field's response): 97 s on 4 vCPUs (AMD EPYC).", "phono3py and FourPhonon, phonon Boltzmann transport with three-phonon scattering and randomly sampled four-phonon processes, after a fit of force constants to given forces (4 atoms, 3,757 three-phonon q-points): 2.3 min on 16 vCPUs (AMD EPYC).", "Together these used 14 vCPU-hours."]}}